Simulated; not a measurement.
{"formula": "TeAt3", "space_group": "C2/m", "property": "effective masses", "method": {"name": "r²SCAN+rVV10 without spin–orbit coupling or phonons, as the bare bands' conductivity masses, averaged over each edge's carriers at 300 K", "program": "The DFT code and BoltzTraP2 26.3.1", "known_error": "Without spin–orbit coupling, masses in compounds of Tl, Pb, Bi, Po or At can be far off, and in our tests on two lead chalcogenides were about four times the measured ones or more."}, "notes": ["A carrier's mass is the harmonic mean over directions.", "The distance to the next band is the least at one k-point, among the states within 0.1 eV of the edge.", "Spin–orbit coupling on its heavy atoms can change the masses markedly.", "Coordinates of k are in the reciprocal axes of the conventional cell.", "The remaining notes are on the crystal's structure and ground state.", "Nearly all the compounds of At from which the hull is built are copies of like elements' compounds, so a missing competing phase is likelier than usual.", "Spin–orbit coupling, left out unless a result names it, is strong in At. In our r²SCAN tests it raised four astatides' formation energies by 0.2 eV per At atom, lowered KAtF₄'s by as much, and narrowed the astatides' gaps by up to 0.9 eV.", "The ground state's two gaps alone don't show whether spin–orbit coupling has inverted the bands.", "Without spin–orbit coupling, a narrow gap in r²SCAN+rVV10 of a compound of Sb, Te, Hg or Tl can be too wide as well as too narrow.", "With spin–orbit coupling a gap in r²SCAN+rVV10 is usually too narrow, unless the bands are inverted, so it needn't be nearer the real one than the gap without."], "structure": {"cell": {"a": 16.142, "b": 10.073, "c": 4.632, "beta": 99.56}, "sites": [["Te", "4i", 0.0857, 0, 0.1295], ["At", "4i", 0.3111, 0, 0.4806], ["At", "8j", 0.1254, 0.2386, 0.8135]], "relaxed_in": "r²SCAN+rVV10", "starting_structure": "a guess, made by putting other elements into another crystal's structure, with its cell estimated from like compounds, by learned potentials and a fit to DFT's volumes"}, "values": {"electron_mass_mₑ": 0.56, "electron_masses_by_direction_mₑ": {"along b": 0.33, "at 13° from c": 0.61, "at 13° from the normal to the bc plane": 1.4}, "electron_density_of_states_mass_mₑ": 0.9, "effective_density_of_conduction_states_at_300_K_per_cm3": 2.1e+19, "conduction_bottom_at": "near k = (0.33, 0, −0.12)", "distance_to_the_next_conduction_band_eV": 0.24, "hole_mass_mₑ": 0.65, "hole_masses_by_direction_mₑ": {"at 3° from the normal to the bc plane": 0.3, "along b": 1.1, "at 3° from c": 2.8}, "hole_density_of_states_mass_mₑ": 0.96, "effective_density_of_valence_states_at_300_K_per_cm3": 2.4e+19, "valence_top_at": "zone-boundary point k = (1, 0, −0.5)", "distance_to_the_next_valence_band_eV": 0.36}, "ground_state": {"method": "r²SCAN+rVV10", "program": "dft", "energy_above_hull_meV_per_atom": 0, "magnetic_order": "none"}, "notes_on_the_results": {"notes": ["The remaining notes are on the crystal's structure and ground state.", "The crystal's relaxation began in space group Cm with 8 atoms in the primitive cell, and ended within 0.03 Å of the higher symmetry of space group C2/m."]}, "run_times": {"this_property": ["r²SCAN+rVV10 single point with band energies, 6 runs (8 atoms, 32 k-points): from 19 s (bands at 51 k-points) to 85 s (bands at 320 k-points) on 16 vCPUs (Intel Xeon), summing to 5.9 min.", "r²SCAN+rVV10 single point with band energies (8 atoms, 32 k-points, bands at 1 k-point): 20 s on 4 vCPUs (AMD EPYC).", "BoltzTraP2, band interpolation and Boltzmann transport (8 atoms, 5 bands, 757 irreducible k-points): 26 s on 4 vCPUs (Intel Xeon).", "Together these used 97 vCPU-minutes."]}}